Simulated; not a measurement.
{"formula": "NbNi2P2", "space_group": "P-3m1", "property": "optical response and colour of a metal", "method": {"name": "r²SCAN", "program": "dft", "known_error": "In our tests on 21 metals, its reflectance near 633 nm missed the measured one by 4 percentage points in the median, but by 19 to 28 in copper, TiN and AuAl₂, and in an earlier test by 38 in VN."}, "notes": ["The spectrum is that of independent particles, without local fields or spin–orbit coupling. The free electrons' damping isn't calculated, but taken as 0.1 eV. The transitions between bands are smeared by 0.1 eV, and their lifetimes, which would smooth peaks and dips, are left out.", "A reflectance is a flat surface's at normal incidence, and the colour is that of its mirror reflection in daylight. They and ε are means over polarisations. The film is free-standing and has that mean ε, and the sunlight is AM1.5G. The sphere is far smaller than the wavelength, and a value for a range is a mean over photon energy.", "The lowest plasmon is taken as the first energy at which ε₁ rises through zero with an ε₂ under 2, or under 5 if that zero is sharp. The strongest peak of energy loss can lie far higher. Over 8 eV ε₁ often grazes zero, so the plasmon can be many eV wide, and another zero could have counted. Its energy hasn't been tested against measurement."], "values": {"unscreened_plasma_energy_of_free_electrons_eV": 4.68, "least_unscreened_plasma_energy_over_polarisations_eV": 4.37, "polarisation_of_plasmon_and_onset": "along c", "lowest_plasmon_eV": 20.9, "interband_onset_eV": null, "reflectance_percent": {"450 nm": 50, "550 nm": 53, "633 nm": 56, "650 nm": 56}, "permittivity_at_633_nm": {"ε1": 1.4, "ε2": 24}, "interband_ε2": {"0.5 eV": 31, "0.75 eV": 13, "1 eV": 16, "1.25 eV": 22, "1.5 eV": 23, "2 eV": 23, "3 eV": 16, "5 eV": 9.1}, "colour_CIELAB": {"L*": 78, "a*": 1, "b*": 3, "C*": 3}, "sunlight_absorbed_by_an_opaque_piece_percent": 45, "daylight_through_a_10_nm_film_percent": 22, "width_of_hyperbolic_range_eV": 0.0, "absorption_of_a_small_sphere_in_water_um2_per_um3": {"400 to 700 nm": 13, "700 to 1350 nm": 4.8}, "mean_interband_ε2_from_800_to_2500_nm": 19}, "structure": {"cell": {"a": 3.651, "c": 5.835}, "sites": [["Nb", "1a", 0, 0, 0], ["Ni", "2d", "1/3", "2/3", 0.3521], ["P", "2d", "1/3", "2/3", 0.7379]], "relaxed_in": "r²SCAN", "starting_structure": "a calculated one from the Alexandria database"}, "ground_state": {"method": "r²SCAN", "program": "dft", "energy_above_hull_meV_per_atom": 6, "magnetic_order": "none"}, "notes_on_the_results": {"notes": ["The free electrons' plasma energy is 4.68 eV (4.4 across c and 5.2 along c). The plasmon is given for light polarised along c, where the crystal conducts best. That polarisation's ε₁ first rises through zero at 1.17 eV, but with an ε₂ of 20 that is too damped to count as a plasmon. The lowest zero that is sharp, or has little loss, is the plasmon at 20.90 eV.", "Up to 8 eV, the mean ε₂ of the transitions between bands has local peaks of 27 at 1.8 eV and 8.9 at 6.3 eV. For light polarised along c, the ε₂ of the transitions between bands is already over 1 at 0.3 eV, the lowest energy that is looked at, so no onset is given. A clear window, in which it stays under 1 just above the plasmon, is looked for only where the plasmon lies under 5 eV.", "The absorption of a small sphere of it in water has no strong, clear peak between 0.5 and 5 eV, but rises to 55 μm² per μm³ by 5 eV. The sphere's plasmon needs ε₁ near −3.5 and a small ε₂.", "From 3.66 eV to 4.45 eV, ε₁ is negative for one polarisation and positive for another, and that is the widest of several such stretches. But to count as hyperbolic it has to be larger in size than ε₂ in both, and no such range is 0.05 eV wide. Within that stretch it comes nearest at 3.80 eV, where ε is 1.3 + 11i across c and −1.9 + 10i along c."]}, "run_times": {"this_property": ["r²SCAN single point with independent-particle optics (5 atoms, 1,125 k-points, 67 bands, k·p interpolation between the k-points): 35 s on 4 vCPUs (AMD EPYC)."]}}